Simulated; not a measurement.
{"formula": "CuNbTe2", "space_group": "P2_1/m", "property": "vacancy", "of": {"defect": "Te vacancy", "site": ["Te", "2e", 0.9941, 0.25, 0.7088], "ends_as": "Cu on Te's site beside a vacancy of Cu", "charge": 0}, "method": {"name": "r²SCAN supercell, relaxed in a fixed cell", "program": "dft", "known_error": "In 25 pure metals the vacancy's energy was 0.3 eV from the measured one on average and up to 1.1 eV off; no alloy or metallic compound was checked, and of magnetic compounds only two oxides, whose O vacancies were 0.3 and 0.9 eV too high."}, "notes": ["It is in a supercell of 48 atoms that repeats every 10.3 Å.", "In the compound the chemical potential of Te is at most its element's, and wherever it is lower, the vacancy costs less by as much.", "An element's sites are numbered in the order in which the structure lists them.", "The values leave out spin–orbit coupling."], "structure": {"cell": {"a": 6.784, "b": 3.851, "c": 7.32, "beta": 108.41}, "sites": [["Cu", "2e", 0.1032, 0.25, 0.092], ["Nb", "2e", 0.3262, 0.25, 0.5059], ["Te", "2e", 0.506, 0.25, 0.2134], ["Te", "2e", 0.9941, 0.25, 0.7088]], "relaxed_in": "r²SCAN", "starting_structure": "a calculated one from the Materials Project"}, "values": {"formation_energy_with_its_atom_put_in_its_element_eV": 2.87, "the_same_with_no_atom_moved_eV": 3.43, "element_as": "trigonal Te (space group P3_121)", "change_of_net_moment_muB": 0.0}, "ground_state": {"method": "r²SCAN", "program": "dft", "energy_above_hull_meV_per_atom": 24, "magnetic_order": "none"}, "notes_on_the_results": {"notes": ["Of the sites that DFT relaxed, the cheapest is Te2.", "Relaxing moves the nearest atoms: 3 Cu by 0.04 to 2.40 Å inwards; 3 Nb by between 0.03 Å inwards and 0.08 Å outwards. One Cu atom moves into the empty site and leaves its own, so the defect is an antisite beside a vacancy of Cu. The distances that shorten by 0.4 Å or more, to under 3.6 Å, are 1 Cu–Cu from 3.85 to 2.47 Å, 1 Cu–Nb from 4.84 to 2.88 Å and 1 Cu–Nb from 5.13 to 3.26 Å.", "A learned potential (PET-OMat) gave DFT its first guesses. It also pushed the atoms around this vacancy to look for other minima, and the lowest that it reached in that way led DFT to the same energy as another starting structure. Also relaxed: Te2 from the undistorted crystal, 0.06 eV higher (its largest move is Cu's 0.86 Å and its shortest new contact is Cu–Cu at 2.54 Å); Te1 from a pushed guess, 0.21 eV higher (its largest move is Cu's 2.76 Å and its shortest new contact is Cu–Nb at 2.71 Å); Te1 from its first guess, 0.64 eV higher (its largest move is Nb's 0.17 Å). Part of that comparison is only on the relaxation's coarser k-points."]}, "run_times": {"this_property": ["The learned potential PET-OMat, relaxations of a supercell with a vacancy (47 atoms, 2 defect positions): 85 s on 16 vCPUs (AMD EPYC).", "r²SCAN relaxation in a fixed cell, 6 runs (18 k-points): from 67 s (48 atoms, 5 steps) to 2.2 min (47 atoms, 10 steps) on 16 vCPUs (AMD EPYC), summing to 8.5 min.", "r²SCAN single point, 14 runs (47 atoms): from 32 s (18 k-points) to 4.7 min (18 k-points, spin-polarised) on 16 vCPUs (AMD EPYC), summing to 30 min.", "r²SCAN single point, 2 runs (8 atoms): 19 s (108 k-points) and 1.9 min (900 k-points) on 4 vCPUs (Intel Xeon 6975P-C).", "Together these used 11 vCPU-hours.", "Its runs, timed or not, include those on the perfect crystal, but not any shared ones behind its element's energy."]}}